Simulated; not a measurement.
{"formula": "Rb3H6TeO6Cl3", "space_group": "R-3c", "property": "orbital make-up of the electronic states", "method": {"name": "r²SCAN, with Löwdin's projections of the states", "program": "our DFT code", "known_error": "In our tests on 61 crystals, our DFT code and VASP agreed within 0.05 eV on a centre and 1 point on a share nine times in ten, but another choice of orbitals often changes a share by 10 to 60% of itself, and typically moves a centre by 0.1 eV, or by 0.3 for an early metal's d and 0.7 for a metal's p."}, "notes": ["Our DFT code projects the states on free atoms' orbitals, made orthogonal by Löwdin's method, and our own script averages over energy, so counts and shares are approximate.", "A shell's centre is the mean energy of the middle 80% of its filled states, over all its element's atoms, and its marks are the means around their 10% and 90% points. Its count includes its share of the bonds, so a formally empty shell has one too.", "What a shell has below the lowest energy that is counted, as in the 2s bands of N, O and F, is left out, so its count can be short.", "Energies are from the valence-band top, and states are counted down to −12 eV, or −17 for Rb 4p and Te 5s. A shell may have gaps between its marks, so its centre is a mean and needn't be a level. Weight in a distant band can pull a mark far out, and the centre too.", "The shares of the highest filled and the lowest empty state are means over any states that are degenerate with them. Those within 0.3 eV can differ, since a flatter band nearby can outweigh that state.", "The rest of the states lies in shells that aren't named, such as most elements' outer s, or in no orbital, as between the atoms. Most metals' empty p shells aren't projected on, so their neighbours' counts and shares take in part of that weight.", "These states are calculated without spin–orbit coupling, which would split Rb 4p and Te 5p.", "The remaining notes are on the crystal's structure and ground state.", "The gap in r²SCAN is typically 20 to 30% too narrow, by our tests."], "structure": {"cell": {"a": 14.614, "c": 10.533}, "sites": [["Rb", "18e", 0.4539, 0, 0.25], ["H", "36f", 0.0599, 0.1459, 0.3469], ["Te", "6b", 0, 0, 0], ["Cl", "18e", 0.2349, 0, 0.25], ["O", "36f", 0.022, 0.1197, 0.8995]], "relaxed_in": "r²SCAN", "starting_structure": "a calculated one from the Materials Project"}, "values": {"filled_shells": {"Rb 4p": {"electrons_per_atom": 6.0, "centre_eV": -8.09, "lower_mark_eV": -8.2, "upper_mark_eV": -8.0}, "H 1s": {"electrons_per_atom": 0.3, "centre_eV": -5.63, "lower_mark_eV": -8.4, "upper_mark_eV": -2.4}, "Te 5s": {"electrons_per_atom": 0.8, "centre_eV": -10.32, "lower_mark_eV": -10.4, "upper_mark_eV": -8.5}, "Te 5p": {"electrons_per_atom": 1.4, "centre_eV": -6.0, "lower_mark_eV": -7.0, "upper_mark_eV": -3.1}, "Cl 3p": {"electrons_per_atom": 5.7, "centre_eV": -0.24, "lower_mark_eV": -0.7, "upper_mark_eV": 0.0}, "O 2p": {"electrons_per_atom": 5.0, "centre_eV": -2.77, "lower_mark_eV": -6.7, "upper_mark_eV": -0.7}}, "shares_within_0.3_eV_of_the_valence_band_top_percent": {"Cl 3p": 91, "O 2p": 7, "the rest": 2}, "shares_within_0.3_eV_of_the_conduction_band_bottom_percent": {"O 2p": 41, "Te 5s": 30, "H 1s": 4, "Cl 3p": 1, "the rest": 24}, "shares_of_the_highest_filled_state_percent": {"Cl 3p": 92, "O 2p": 6, "the rest": 1}, "shares_of_the_lowest_empty_state_percent": {"O 2p": 35, "Te 5s": 26, "H 1s": 3, "the rest": 35}}, "ground_state": {"method": "r²SCAN", "program": "our DFT code", "energy_above_hull_meV_per_atom": 0, "magnetic_order": "none"}, "notes_on_the_results": {"notes": ["The highest energy at which Rb 4p holds most of the states is −7.96 eV, and the next band begins 0.95 eV above that."]}, "run_times": {"this_property": ["Our DFT code, r²SCAN single point with density of states (38 atoms, 3×3×3 k-mesh, 7×7×7 k-mesh for the density of states): 38 s on 16 vCPUs (AMD EPYC)."]}}